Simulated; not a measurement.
{"formula": "Ge4Te2SeS", "space_group": "Fmm2", "property": "electric field gradients and quadrupole couplings", "method": {"name": "r²SCAN+rVV10", "program": "dft", "known_error": "These runs use's own PAW data, which differ from the ground state's."}, "notes": ["The gradients are for atoms at rest. Vzz is the tensor's principal value of largest size. A coupling is the size of eQVzz/h, for the isotope's tabulated quadrupole moment Q (Stone, IAEA, INDC(NDS)-0833, 2021). A site's number counts its element's sites in the structure's order.", "Spin–orbit coupling is left out, which can move the gradients at and beside Te. In our tests it moved some heavy elements' by next to nothing, and Bi's in Bi₂Se₃ by over half."], "caution": "Some of these results are doubtful; see the notes after them.", "values": {"sites": {"Ge1": {"Vzz_1e21_V_per_m2": 8.05, "asymmetry": 0.14, "isotope": "73Ge", "quadrupole_coupling_size_MHz": 38.1, "highest_NQR_line_MHz": 6.35}, "Ge2": {"Vzz_1e21_V_per_m2": 4.11, "asymmetry": 0.11, "isotope": "73Ge", "quadrupole_coupling_size_MHz": 19.5, "highest_NQR_line_MHz": 3.25}, "Te": {"Vzz_1e21_V_per_m2": 3.4, "asymmetry": 1.0}, "Se": {"Vzz_1e21_V_per_m2": -5.4, "asymmetry": 0.13}, "S": {"Vzz_1e21_V_per_m2": 4.88, "asymmetry": 0.29, "Vzz_axis": "along a", "isotope": "33S", "quadrupole_coupling_size_MHz": 8.19, "highest_NQR_line_MHz": 4.15}}}, "structure": {"cell": {"a": 7.957, "b": 11.563, "c": 8.591}, "sites": [["Ge", "8c", 0, 0.2458, 0], ["Ge", "8d", 0.237, 0, 0.2759], ["Te", "8b", 0.25, 0.25, 0.2221], ["Se", "4a", 0, 0, 0.975], ["S", "4a", 0, 0, 0.4553]], "relaxed_in": "r²SCAN+rVV10", "starting_structure": "a calculated one from the Alexandria database"}, "ground_state": {"method": "r²SCAN+rVV10", "program": "dft", "energy_above_hull_meV_per_atom": 100, "magnetic_order": "none"}, "notes_on_the_results": {"notes": ["By Löwdin's projections in the DFT code, S's p orbital along the axis of Vzz holds 1.38 electrons, and the two across it 1.55 each on average. These counts move charge from anions to cations, so they compare only between sites with like neighbours, and to about 0.03 electron. In our tests an imbalance of under 0.2 electron followed the gradient poorly.", "At Ge1, Ge2, Te and Se, a coarser mesh of k-points may change the gradient by up to a quarter, or by 0.04 × 10²¹ V/m² where it is small.", "Where the asymmetry is near 1, Vzz's sign and axis say little.", "The remaining notes are on the crystal's structure and ground state.", "The ground state's bands, in r²SCAN+rVV10, touch or overlap only slightly, and that functional can close a real gap."]}, "run_times": {"this_property": ["r²SCAN+rVV10 single point with electric field gradients (8 atoms, 1,960 k-points): 2.5 min on 4 vCPUs (Intel Xeon).", "r²SCAN+rVV10 single point with electric field gradients on a coarser k-mesh as a check (8 atoms, 972 k-points): 1.8 min on 4 vCPUs (Intel Xeon).", "r²SCAN+rVV10 single point (8 atoms, 200 k-points): 30 s on 4 vCPUs (AMD EPYC).", "Together these used 19 vCPU-minutes."]}}